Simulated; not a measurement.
{"formula": "NaLiBeF4", "space_group": "Pnma", "property": "electric field gradients and quadrupole couplings", "method": {"name": "r²SCAN", "program": "dft", "known_error": "In our tests on 74 crystals, 83 quadrupole couplings of various elements lay typically 10% from the measured ones, and within 25% four times in five, though small ones can be far off."}, "notes": ["The gradients are for atoms at rest. Vzz is the tensor's principal value of largest size. A coupling is the size of eQVzz/h, for the isotope's tabulated quadrupole moment Q (Stone, IAEA, INDC(NDS)-0833, 2021). A site's number counts its element's sites in the structure's order.", "The remaining notes are on the crystal's structure and ground state.", "The gap of a halide in r²SCAN is typically 25 to 35% too narrow, by our tests."], "structure": {"cell": {"a": 10.69, "b": 6.13, "c": 4.594}, "sites": [["Na", "4c", 0.2265, 0.25, 0.4682], ["Li", "4a", 0, 0, 0], ["Be", "4c", 0.4216, 0.25, 0.9], ["F", "4c", 0.0535, 0.25, 0.7496], ["F", "4c", 0.4241, 0.25, 0.2329], ["F", "8d", 0.1443, 0.5464, 0.2681]], "relaxed_in": "r²SCAN", "starting_structure": "a calculated one from the Materials Project"}, "values": {"sites": {"Na": {"Vzz_1e21_V_per_m2": 0.78, "asymmetry": 0.03, "Vzz_axis": "at 70° to its shortest bond (to F)", "isotope": "23Na", "quadrupole_coupling_size_MHz": 1.96, "highest_NQR_line_MHz": 0.98}, "Li": {"Vzz_1e21_V_per_m2": 0.042, "asymmetry": 0.23, "isotope": "7Li", "quadrupole_coupling_size_MHz": 0.041, "highest_NQR_line_MHz": 0.021}, "Be": {"Vzz_1e21_V_per_m2": -0.129, "asymmetry": 0.54, "isotope": "9Be", "quadrupole_coupling_size_MHz": 0.165, "highest_NQR_line_MHz": 0.086}, "F1": {"Vzz_1e21_V_per_m2": 4.63, "asymmetry": 0.09}, "F2": {"Vzz_1e21_V_per_m2": 5.34, "asymmetry": 0.04}, "F3": {"Vzz_1e21_V_per_m2": 5.06, "asymmetry": 0.3}}}, "ground_state": {"method": "r²SCAN", "program": "dft", "energy_above_hull_meV_per_atom": 0, "magnetic_order": "none"}, "notes_on_the_results": {"notes": ["Among the atoms of Na, Vzz lies along 2 different directions."]}, "run_times": {"this_property": ["r²SCAN single point with electric field gradients (28 atoms, 126 k-points): 8 s on 16 vCPUs (Intel Xeon)."]}}